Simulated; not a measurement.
{"formula": "Al2(B3O7)(OH)", "space_group": "Pnma", "property": "effective masses", "method": {"name": "r²SCAN without spin–orbit coupling or phonons, as the bare bands' conductivity masses, averaged over each edge's carriers at 300 K", "program": "The DFT code and BoltzTraP2 26.3.1", "known_error": "We have no test on bands as narrow as its holes', whose masses depend strongly on the functional, and whose real carriers often hop as small polarons, while in our tests the electrons' masses of 12 semiconductors were 8% off HSE06's."}, "notes": ["A carrier's mass is the harmonic mean over directions.", "The distance to the next band is the least at one k-point, among the states within 0.1 eV of the edge.", "Coordinates of k are in the reciprocal axes of the conventional cell.", "The remaining notes are on the crystal's structure and ground state.", "The gap in r²SCAN is typically 20 to 30% too narrow, by our tests."], "caution": "Some of these results are doubtful; see the notes after them.", "values": {"electron_mass_mₑ": 0.62, "electron_masses_by_direction_mₑ": {"along a": 0.58, "along c": 0.61, "along b": 0.69}, "electron_density_of_states_mass_mₑ": 0.62, "effective_density_of_conduction_states_at_300_K_per_cm3": 1.2e+19, "conduction_bottom_at": "Γ", "distance_to_the_next_conduction_band_eV": 0.95, "hole_mass_mₑ": 16, "hole_masses_by_direction_mₑ": {"along a": 13, "along c": 14, "along b": 24}, "hole_density_of_states_mass_mₑ": 17, "effective_density_of_valence_states_at_300_K_per_cm3": 1.8e+21, "valence_top_at": "near k = (0.21, 0, 0)", "distance_to_the_next_valence_band_eV": 0.0}, "structure": {"cell": {"a": 7.526, "b": 10.529, "c": 8.831}, "sites": [["Al", "8d", 0.0603, 0.1147, 0.067], ["H", "4c", 0.3255, 0.25, 0.3126], ["B", "4c", 0.2674, 0.25, 0.8356], ["B", "8d", 0.2442, 0.0187, 0.7964], ["O", "4c", 0.178, 0.25, 0.9699], ["O", "4c", 0.4252, 0.25, 0.3815], ["O", "8d", 0.1179, 0.007, 0.9104], ["O", "8d", 0.1858, 0.6386, 0.2659], ["O", "8d", 0.2055, 0.0824, 0.2168]], "relaxed_in": "r²SCAN", "starting_structure": "a measured one from the Crystallography Open Database"}, "ground_state": {"method": "r²SCAN", "program": "dft", "energy_above_hull_meV_per_atom": 1, "magnetic_order": "none"}, "notes_on_the_results": {"notes": ["HSE06 puts the valence top at Γ, so the holes' masses may differ from these.", "The interpolation failed our checks on a uniform k-mesh of 72 points, so these masses are from one of 250, with any finer points near the band edges."]}, "run_times": {"this_property": ["r²SCAN single point with band energies, 14 runs (56 atoms, 3×3×3 k-mesh): from 8 s (bands at 1 k-point) to 1.8 min (bands at 595 k-points) on 16 vCPUs (AMD EPYC), summing to 10 min.", "BoltzTraP2, band interpolation and Boltzmann transport, 2 runs (56 atoms, 18 bands): 11 s (279 irreducible k-points) and 45 s (981 irreducible k-points) on 4 vCPUs (AMD EPYC).", "Together these used 2.8 vCPU-hours."]}}